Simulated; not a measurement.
{"formula": "Cs3Mo2O7Br", "space_group": "P6_3/mmc", "property": "band gap under pressure", "method": {"name": "r²SCAN, from cells of slightly less and more volume with the shape and atoms relaxed, at 0 K", "program": "dft", "known_error": "In our tests of r²SCAN on nine mostly stiff crystals without moments, the gap's dE/d ln V was on average 1.0 eV from the measured one and its dE/dP 7 meV per GPa, though a soft crystal's error per GPa can be many times that."}, "notes": ["The remaining notes are on the crystal's structure and ground state.", "In a wide-gap oxide of Ti, V, Nb, Ta, Mo or W, the gap in r²SCAN is typically 0 to 15% below the measured edge of absorption, by our tests."], "caution": "Some of these results are doubtful; see the notes after them.", "structure": {"cell": {"a": 6.428, "c": 16.622}, "sites": [["Cs", "2c", "1/3", "2/3", 0.25], ["Cs", "4f", "1/3", "2/3", 0.5419], ["Mo", "4e", 0, 0, 0.1363], ["O", "2b", 0, 0, 0.25], ["O", "12k", 0.1462, 0.2924, 0.0997], ["Br", "2d", "1/3", "2/3", 0.75]], "relaxed_in": "r²SCAN", "starting_structure": "a measured one from the Crystallography Open Database"}, "values": {"gap_slope_with_pressure_meV_per_GPa": 12.3, "gap_slope_with_log_volume_eV": -0.28, "least_direct_gap_slope_with_log_volume_eV": -0.23, "hydrostatic_bulk_modulus_GPa": 22.3}, "ground_state": {"method": "r²SCAN", "program": "dft", "energy_above_hull_meV_per_atom": 0, "band_gap_eV": 3.37, "magnetic_order": "none"}, "notes_on_the_results": {"notes": ["With 2% less and more volume (steps of 0.02 in ln V), and the shape and atoms relaxed, the pressure changes by +0.48 and −0.42 GPa, which is a bulk modulus of 22.3 GPa. Each 1% of volume changes a by 0.44% and c by 0.12%.", "The r²SCAN gap changes by +7 meV when squeezed and by −5 meV when stretched, so dE/d ln V is −0.28 eV and dE/dP is 12.3 meV per GPa.", "The least direct gap changes by +6 meV when squeezed and by −4 meV when stretched, so its dE/d ln V is −0.23 eV and its dE/dP is 10.5 meV per GPa.", "A slope of under 1 eV in the volume is within the method's error, so even its sign is unsure."]}, "run_times": {"this_property": ["r²SCAN relaxation in a fixed cell, 5 runs (26 atoms, 108 k-points): from 11 s (1 step) to 26 s (5 steps) on 16 vCPUs (AMD EPYC), summing to 90 s.", "r²SCAN single point with band energies, 3 runs (26 atoms, 32 k-points, bands at 22 k-points): 10 to 12 s each on 16 vCPUs (AMD EPYC), summing to 33 s.", "Together these used 33 vCPU-minutes."]}}